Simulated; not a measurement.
{"formula": "Zr2Pt2Cu2InAl", "space_group": "P-4m2", "property": "optical response and colour of a metal", "method": {"name": "r²SCAN", "program": "dft", "known_error": "In our tests on 21 metals, its reflectance near 633 nm missed the measured one by 4 percentage points in the median, but by 19 to 28 in copper, TiN and AuAl₂, and in an earlier test by 38 in VN."}, "notes": ["The spectrum is that of independent particles, without local fields or spin–orbit coupling. The free electrons' damping isn't calculated, but taken as 0.1 eV. The transitions between bands are smeared by 0.1 eV, and their lifetimes, which would smooth peaks and dips, are left out.", "A reflectance is a flat surface's at normal incidence, and the colour is that of its mirror reflection in daylight. They and ε are means over polarisations. The film is free-standing and has that mean ε, and the sunlight is AM1.5G. The sphere is far smaller than the wavelength, and a value for a range is a mean over photon energy. The dip is the lowest clear local minimum from 390 to 750 nm, and its place is only rough.", "r²SCAN puts the filled d bands of Cu too high, so any transitions from them begin too low, in a true metal by some tenths of an eV.", "The lowest plasmon is taken as the first energy at which ε₁ rises through zero with an ε₂ under 2, or under 5 if that zero is sharp. The strongest peak of energy loss can lie far higher. Over 8 eV ε₁ often grazes zero, so the plasmon can be many eV wide, and another zero could have counted. Its energy hasn't been tested against measurement."], "structure": {"cell": {"a": 4.534, "c": 6.446}, "sites": [["Zr", "1a", 0, 0, 0], ["Zr", "1c", 0.5, 0.5, 0.5], ["Pt", "2g", 0, 0.5, 0.267], ["Cu", "2g", 0, 0.5, 0.7323], ["In", "1b", 0.5, 0.5, 0], ["Al", "1d", 0, 0, 0.5]], "relaxed_in": "r²SCAN", "starting_structure": "a calculated one from the Open Quantum Materials Database"}, "values": {"unscreened_plasma_energy_of_free_electrons_eV": 2.92, "least_unscreened_plasma_energy_over_polarisations_eV": 2.83, "polarisation_of_plasmon_and_onset": "none, as they are those of the mean ε", "lowest_plasmon_eV": 14.18, "interband_onset_eV": null, "reflectance_percent": {"450 nm": 45, "550 nm": 43, "633 nm": 48, "650 nm": 50}, "permittivity_at_633_nm": {"ε1": 1.6, "ε2": 16}, "dip_in_reflectance": {"wavelength_nm": 410, "reflectance_percent": 41}, "interband_ε2": {"0.5 eV": 2.5, "0.75 eV": 4.2, "1 eV": 21, "1.25 eV": 38, "1.5 eV": 33, "2 eV": 15, "3 eV": 13, "5 eV": 14}, "colour_CIELAB": {"L*": 72, "a*": 2, "b*": -1, "C*": 3}, "sunlight_absorbed_by_an_opaque_piece_percent": 49, "daylight_through_a_10_nm_film_percent": 30, "width_of_hyperbolic_range_eV": 0.0, "absorption_of_a_small_sphere_in_water_um2_per_um3": {"400 to 700 nm": 13, "700 to 1350 nm": 3.5}, "mean_interband_ε2_from_800_to_2500_nm": 21}, "ground_state": {"method": "r²SCAN", "program": "dft", "energy_above_hull_meV_per_atom": 39, "magnetic_order": "none"}, "notes_on_the_results": {"notes": ["The free electrons' plasma energy is 2.92 eV (3.0 across c and 2.8 along c). The mean ε₁ first rises through zero at 0.53 eV, but with an ε₂ of 7.7 that is too damped to count as a plasmon. The lowest zero that is sharp, or has little loss, is the plasmon at 14.18 eV.", "Up to 8 eV, the mean ε₂ of the transitions between bands has a local peak of 38 at 1.3 eV. It is already over 1 at 0.3 eV, the lowest energy that is looked at, so no onset is given. A clear window, in which it stays under 1 just above the plasmon, is looked for only where the plasmon lies under 5 eV.", "Between 0.5 and 5 eV, a small sphere of it in water absorbs with its most prominent peak at 0.52 eV, where its cross-section for each volume is 6.6 μm² per μm³ and ε is −1.5 + 7.5i for the polarisation that absorbs most. By 5 eV that cross-section has risen further, to 36. The sphere's plasmon needs ε₁ near −3.5 and a small ε₂.", "From 1.68 eV to 1.80 eV, ε₁ is negative for one polarisation and positive for another. But to count as hyperbolic it has to be larger in size than ε₂ in both, and no such range is 0.05 eV wide. Within that stretch it comes nearest at 1.75 eV, where ε is −1.2 + 23i across c and 1.4 + 26i along c."]}, "run_times": {"this_property": ["r²SCAN single point with independent-particle optics (8 atoms, 490 k-points, 245-point k-mesh for the optics, 119 bands, k·p interpolation between the k-points): 89 s on 4 vCPUs (AMD EPYC)."]}}